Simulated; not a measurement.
{"formula": "La2CoCuGe4", "space_group": "Amm2", "property": "magnetic moments under pressure", "method": {"name": "r²SCAN, from cells of slightly less and more volume with the shape and atoms relaxed, at 0 K", "program": "dft", "known_error": "In our tests of r²SCAN on three strongly magnetic metals, the net moment's fall with pressure was within 12% of the measured one in two of them, but three times too small in YFe₂, and in 29 crystals whose d ln m/d ln V was 1 or more, another meta-GGA found no magnetic order in half, and typically differed by a factor of two in the rest."}, "caution": "The crystal's structure or ground state is in some doubt; see the notes after the results.", "values": {"log_moment_slope_with_log_volume": 6.19, "hydrostatic_bulk_modulus_GPa": 89.8}, "structure": {"cell": {"a": 4.254, "b": 4.356, "c": 17.011}, "sites": [["La", "2a", 0, 0, 0], ["La", "2b", 0.5, 0, 0.217], ["Co", "2a", 0, 0, 0.7941], ["Cu", "2b", 0.5, 0, 0.433], ["Ge", "2a", 0, 0, 0.3576], ["Ge", "2a", 0, 0, 0.6564], ["Ge", "2b", 0.5, 0, 0.5725], ["Ge", "2b", 0.5, 0, 0.8582]], "relaxed_in": "r²SCAN", "starting_structure": "a guess, made by putting other elements into another crystal's structure, and relaxing or resizing it with learned potentials"}, "ground_state": {"method": "r²SCAN", "program": "dft", "energy_above_hull_meV_per_atom": 0, "magnetic_order": "antiferromagnetic"}, "notes_on_the_results": {"notes": ["With 2% less and more volume (steps of 0.02 in ln V), and the shape and atoms relaxed, in the same magnetic order, the pressure changes by +1.88 and −1.71 GPa, which is a bulk modulus of 89.8 GPa. Each 1% of volume changes a by 0.28%, b by 0.42% and c by 0.30%.", "The integral of the spin density's size, which is 0.16 μB per atom, changes by −13.14% when squeezed and by +11.63% when stretched, so d ln m/d ln V is 6.19.", "The remaining notes are on the crystal's structure and ground state.", "Only some starts reach its moments, and DFT often gives such a metal moments that the real one lacks, so this one's may not be real."]}, "run_times": {"this_property": ["r²SCAN relaxation in a fixed cell, 7 runs (16 atoms, 288 k-points, spin-polarised): from 91 s (1 step) to 3.9 min (4 steps) on 16 vCPUs (AMD EPYC), summing to 21 min."]}}